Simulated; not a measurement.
{"formula": "KNa2PSe4", "space_group": "P-42_1c", "property": "effective masses", "method": {"name": "r²SCAN+rVV10 without spin–orbit coupling or phonons, as the bare bands' conductivity masses, averaged over each edge's carriers at 300 K", "program": "The DFT code and BoltzTraP2 26.3.1", "known_error": "In our tests against HSE06 with spin–orbit coupling, r²SCAN's mean masses were 8% off for the electrons of 12 semiconductors and 13% off for the holes of nine, which were mostly too light."}, "notes": ["A carrier's mass is the harmonic mean over directions.", "The distance to the next band is the least at one k-point, among the states within 0.1 eV of the edge.", "The remaining notes are on the crystal's structure and ground state.", "The gap in r²SCAN+rVV10 is typically 20 to 30% too narrow, by our tests."], "structure": {"cell": {"a": 7.146, "c": 8.029}, "sites": [["K", "2a", 0, 0, 0], ["Na", "4d", 0, 0.5, 0.1004], ["P", "2b", 0, 0, 0.5], ["Se", "8e", 0.1551, 0.2067, 0.3468]], "relaxed_in": "r²SCAN+rVV10", "starting_structure": "a calculated one, made by putting other elements into a structure from the Materials Project or the Crystallography Open Database and relaxing it with the learned potential PET-OMat"}, "values": {"electron_mass_mₑ": 0.61, "electron_masses_by_direction_mₑ": {"in the ab plane": 0.67, "along c": 0.52}, "electron_density_of_states_mass_mₑ": 0.6, "effective_density_of_conduction_states_at_300_K_per_cm3": 1.2e+19, "conduction_bottom_at": "Γ", "distance_to_the_next_conduction_band_eV": 0.98, "hole_mass_mₑ": 1.7, "hole_masses_by_direction_mₑ": {"in the ab plane": 1.7, "along c": 1.6}, "hole_density_of_states_mass_mₑ": 1.6, "effective_density_of_valence_states_at_300_K_per_cm3": 5.1e+19, "valence_top_at": "Γ", "distance_to_the_next_valence_band_eV": 0.07}, "ground_state": {"method": "r²SCAN+rVV10", "program": "dft", "energy_above_hull_meV_per_atom": 0, "magnetic_order": "none"}, "run_times": {"this_property": ["r²SCAN+rVV10 single point with band energies, 5 runs (16 atoms, 36 k-points): from 9 s (bands at 24 k-points) to 50 s (bands at 320 k-points) on 16 vCPUs, summing to 2.6 min.", "BoltzTraP2, band interpolation and Boltzmann transport (16 atoms, 4 bands, 280 irreducible k-points): 4 s on 4 vCPUs (AMD EPYC).", "Together these used 41 vCPU-minutes."]}}